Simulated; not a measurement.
{"material": "amorphous Hf₆₀La₄₀ oxynitride with 46% N", "nominal_atomic_percent": {"Hf": 24.36, "La": 16.24, "N": 27.33, "O": 32.08}, "how_its_cells_were_made": "The learned potential PET-MAD-S 1.6 cooled 6 melts of about 99 atoms (starting temperature 4400 to 4500 K) at 97 to 99 K/ps, with its pressure corrected to DFT's, to 45% of their starting temperature, and then to 300 K in a few ps. VASP, in r²SCAN+rVV10 without spin, then relaxed each glass's atoms and volume at 0 K. Springs kept the hot anions from pairing. So fast a quench leaves more disorder than a real glass has, and the composition may really crystallise or unmix.", "cell": "Number 3 of 6. One cell's values scatter about the glass's.", "atoms_in_the_cell": {"Hf": 25, "La": 16, "N": 28, "O": 32}, "structure": {"method": "A learned potential's quench, last relaxed in r²SCAN+rVV10 by our DFT code.", "cubic_cell_side_angstrom": 11.562, "positions_angstrom": {"Hf": [[2.06, 11.06, 8.98], [1.88, 6.17, 6.95], [0.86, 9.28, 6.6], [9.19, 1.9, 4.46], [6.87, 10.41, 5.17], [7.79, 9.04, 8.97], [5.95, 7.57, 4.22], [5.52, 0.45, 8.47], [8.58, 1.27, 10.54], [10.87, 6.72, 9.05], [9.78, 4.18, 11.42], [3.21, 2.47, 3.09], [1.51, 4.72, 0.86], [6.82, 4.48, 5.0], [5.87, 5.75, 7.74], [1.99, 8.11, 10.19], [5.99, 7.11, 10.52], [3.22, 5.44, 4.14], [3.5, 5.48, 9.78], [4.06, 2.18, 11.06], [6.11, 10.38, 11.17], [3.95, 7.8, 1.31], [3.89, 11.33, 5.73], [2.99, 8.82, 4.19], [6.59, 3.26, 9.39]], "La": [[9.81, 10.02, 3.63], [0.28, 7.87, 1.65], [9.2, 7.55, 6.15], [0.8, 1.08, 5.66], [9.65, 5.09, 3.2], [7.97, 7.77, 1.61], [0.76, 2.68, 9.64], [3.72, 3.16, 6.78], [2.92, 11.06, 1.1], [11.12, 1.4, 1.67], [6.22, 4.63, 1.51], [6.83, 1.39, 2.14], [10.65, 10.09, 10.59], [4.51, 8.74, 7.77], [9.29, 4.0, 7.67], [9.6, 11.27, 7.33]], "N": [[2.28, 7.51, 5.55], [10.57, 9.55, 5.82], [4.01, 7.55, 10.33], [7.48, 8.66, 10.99], [5.84, 6.78, 1.03], [4.37, 1.75, 1.65], [8.52, 3.4, 10.02], [4.7, 4.13, 4.49], [10.84, 4.79, 9.72], [2.05, 10.4, 5.28], [6.54, 7.51, 8.49], [2.75, 3.88, 10.86], [3.58, 11.42, 7.68], [2.47, 4.34, 2.6], [4.14, 7.14, 3.32], [4.87, 9.52, 5.03], [2.17, 8.99, 8.38], [5.96, 10.12, 9.06], [7.29, 1.37, 8.86], [7.49, 8.85, 3.9], [5.6, 5.21, 9.83], [4.84, 9.62, 0.98], [0.43, 11.16, 7.8], [7.98, 0.21, 4.11], [6.75, 4.0, 7.2], [7.63, 3.15, 3.68], [3.79, 5.57, 7.71], [2.34, 8.98, 2.23]], "O": [[10.62, 10.01, 1.36], [0.12, 3.24, 0.39], [2.25, 6.63, 0.48], [4.64, 2.39, 8.99], [10.61, 1.01, 10.57], [8.87, 5.12, 5.46], [2.27, 1.05, 10.48], [8.98, 2.34, 0.87], [1.58, 2.53, 7.44], [7.06, 5.96, 3.45], [0.03, 7.1, 7.14], [3.23, 1.55, 4.99], [7.49, 0.09, 0.34], [1.6, 6.32, 9.14], [9.9, 1.94, 6.34], [9.18, 6.22, 8.03], [7.82, 9.67, 6.78], [1.66, 10.01, 10.85], [11.52, 7.81, 10.73], [10.06, 7.51, 3.17], [8.5, 5.38, 0.96], [9.83, 8.63, 8.74], [10.74, 0.56, 3.99], [4.76, 0.28, 10.62], [2.03, 4.68, 5.66], [5.82, 0.31, 6.33], [11.3, 5.58, 1.38], [6.16, 6.57, 5.88], [8.8, 10.92, 9.52], [5.99, 2.86, 11.36], [1.74, 1.25, 2.57], [10.52, 3.0, 3.38]]}}, "density": {"method": "The volume that VASP's r²SCAN+rVV10 gave after the learned potential's quench.", "known_error": "It was 4% from the measured density (root mean square) in 45 oxide glasses and dense films.", "g_per_cm3": 8.15}, "thermal_conductivity": {"method": "Calculated by the harmonic theory of Allen and Feldman, in r²SCAN+rVV10 without spin, by our plane-wave PAW DFT code. That relaxed the cell's atoms again at its volume, to 0.003 eV/Å, and found its force constants by perturbation theory, at 500 eV and Γ. They were interpolated to 4×4×4 wavevectors, with the long-ranged forces of the Born charges. A mode's diffusivity sums its couplings to the others by the heat flux, and we gave that sum's delta function a Gaussian's standard deviation of 0.93 meV, which is four spacings of the lower half of the modes. The modes have Bose–Einstein statistics, and the structure is frozen at every temperature. Anharmonicity, the long free paths of sound waves, any electrons' heat and a film's interfaces are left out.", "known_error": "It usually reads low, and it failed its check on films. For about 55 bulk oxide glasses at room temperature, it gave a median 0.8 of the measured value, and 0.65 to 1.1 for eight in ten. About a quarter of those were measured as diffusivities, which we multiplied by our own heat capacities. For 19 oxide and nitride films the median was 0.8 too, but that range was 0.5 to 1.6, and it predicted the changes between one laboratory's films no better than assuming none. In–Zn and In–Ga–Zn oxides read 0.45 to 0.75, and no oxide of Hf or Zr could be checked. Other temperatures are nearly unchecked, and the cold values can be much lower still, as Si₃N₄'s was at 100 K.", "at_300_k_w_per_m_k": 0.733, "along_x_y_and_z_at_300_k_w_per_m_k": [0.685, 0.814, 0.701], "by_temperature_w_per_m_k": {"100 K": 0.398, "150 K": 0.527, "200 K": 0.62, "250 K": 0.687, "300 K": 0.733, "400 K": 0.791, "500 K": 0.822, "600 K": 0.841}}, "dielectric_response": {"method": "Perturbation theory in r²SCAN+rVV10 by our DFT code, on a shifted 2×2×2 mesh, with the ions' part from the harmonic modes at Γ. One soft mode can dominate that part in a cell.", "known_error": "These weren't themselves checked against measurements. In 356 oxide cells both constants were a median 2% above those of a method in VASP, whose static constant erred by about 25% against measured oxides. That one was 1.6 to 1.8 times too high for five of nine films with much La or Zr, and only 0.4 to 0.6 of the four highest measured constants, those of Nb₂O₅, SrTa₂O₆, LaLuO₃ and a bismuth borate.", "electronic_dielectric_constant": 5.55, "static_dielectric_constant": 25.1, "mean_born_charges_e": {"Hf": 4.44, "La": 4.19, "N": -3.22, "O": -2.74}}, "run_times": ["r²SCAN+rVV10 relaxation, perturbation theory with a field and Allen–Feldman sums in our DFT code (101 atoms): 1,324 s on 16 vCPUs (AMD EPYC)."]}